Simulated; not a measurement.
{"formula": "CsLiGaI3", "space_group": "P2_1/m", "property": "orbital make-up of the electronic states", "method": {"name": "r²SCAN+rVV10, with Löwdin's projections of the states", "program": "our DFT code", "known_error": "In our tests on 61 crystals, our DFT code and VASP agreed within 0.05 eV on a centre and 1 point on a share nine times in ten, but another choice of orbitals often changes a share by 10 to 60% of itself, and typically moves a centre by 0.1 eV, or by 0.3 for an early metal's d and 0.7 for a metal's p."}, "notes": ["Our DFT code projects the states on free atoms' orbitals, made orthogonal by Löwdin's method, and our own script averages over energy, so counts and shares are approximate.", "A shell's centre is the mean energy of the middle 80% of its filled states, over all its element's atoms, and its marks are the means around their 10% and 90% points. Its count includes its share of the bonds, so a formally empty shell has one too.", "Energies are from the valence-band top, and states are counted down to −17 eV. A shell may have gaps between its marks, so its centre is a mean and needn't be a level. Weight in a distant band can pull a mark far out, and the centre too.", "The shares of the highest filled and the lowest empty state are means over any states that are degenerate with them. Those within 0.3 eV can differ, since a flatter band nearby can outweigh that state.", "The rest of the states lies in shells that aren't named, such as most elements' outer s, or in no orbital, as between the atoms. Most metals' empty p shells aren't projected on, so their neighbours' counts and shares take in part of that weight.", "The empty d shell of Cs isn't projected on, so the other atoms' shares take in part of that weight.", "These states are calculated without spin–orbit coupling, which would split Cs 5p and I 5p.", "The remaining notes are on the crystal's structure and ground state.", "The gap of a halide in r²SCAN+rVV10 is typically 25 to 35% too narrow, by our tests."], "values": {"filled_shells": {"Cs 5p": {"electrons_per_atom": 6.0, "centre_eV": -8.14, "lower_mark_eV": -8.2, "upper_mark_eV": -8.1}, "Ga 4s": {"electrons_per_atom": 2.0, "centre_eV": -3.22, "lower_mark_eV": -4.7, "upper_mark_eV": -0.1}, "Ga 4p": {"electrons_per_atom": 1.1, "centre_eV": null, "lower_mark_eV": null, "upper_mark_eV": -1.6}, "I 5p": {"electrons_per_atom": 5.5, "centre_eV": -1.95, "lower_mark_eV": -3.2, "upper_mark_eV": -0.9}}, "shares_within_0.3_eV_of_the_valence_band_top_percent": {"I 5p": 62, "Ga 4s": 34, "Ga 4p": 1, "the rest": 3}, "shares_within_0.3_eV_of_the_conduction_band_bottom_percent": {"Ga 4p": 68, "I 5p": 6, "the rest": 26}, "shares_of_the_highest_filled_state_percent": {"I 5p": 63, "Ga 4s": 34, "Ga 4p": 2, "the rest": 2}, "shares_of_the_lowest_empty_state_percent": {"Ga 4p": 63, "I 5p": 3, "the rest": 34}}, "structure": {"cell": {"a": 10.098, "b": 4.78, "c": 10.742, "beta": 108.05}, "sites": [["Cs", "2e", 0.2083, 0.25, 0.2449], ["Li", "2e", 0.0986, 0.25, 0.6178], ["Ga", "2e", 0.6634, 0.25, 0.1242], ["I", "2e", 0.1046, 0.25, 0.8716], ["I", "2e", 0.5316, 0.25, 0.8234], ["I", "2e", 0.8129, 0.25, 0.47]], "relaxed_in": "r²SCAN+rVV10", "starting_structure": "a calculated one from the Alexandria database"}, "ground_state": {"method": "r²SCAN+rVV10", "program": "our DFT code", "energy_above_hull_meV_per_atom": 96, "magnetic_order": "none"}, "notes_on_the_results": {"notes": ["Part of Ga 4p lies far down, among the s bands, which pull its lower mark down to −12.0 eV, and can pull its centre too, which comes out at −3.47 eV, so neither is given as a value.", "The highest energy at which Cs 5p holds most of the states is −8.00 eV, and the next band begins 3.25 eV above that."]}, "run_times": {"this_property": ["Our DFT code, r²SCAN+rVV10 single point with density of states (12 atoms, 54 k-points, 432-point k-mesh for the density of states): 61 s on 16 vCPUs (Intel Xeon)."]}}